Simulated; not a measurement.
{"formula": "C28H28CdCl2N8", "space_group": "P-1", "property": "Bader charges", "method": {"name": "r²SCAN+rVV10, with Bader's analysis of the density", "program": "our DFT code", "known_error": "In our tests on over 100 crystals, our DFT code's and VASP's mean charges of an element differed by 0.01 e in the median, and by about 0.3 e at most, in perchlorates, where our DFT code's match a calculation with all the electrons."}, "notes": ["Sites are numbered by element in the order of the structure's list, and are given only where an element's atoms differ by 0.05 e or more.", "A Bader charge is not an oxidation state: in a salt it's usually smaller, and in an alloy it also counts how the atoms share the space.", "Our own script averages the atoms' charges, and gives any maximum of the density on a bond between two like atoms of a non-metal or metalloid to those atoms.", "The remaining notes are on the crystal's structure and ground state.", "The gap in r²SCAN+rVV10 is typically 20 to 30% too narrow, by our tests."], "values": {"mean_charges_e": {"Cd": 1.29, "C": 0.29, "N": -1.31, "H": 0.09, "Cl": -0.75}, "charges_of_unlike_sites_e": {"C1": 0.44, "C2": 0.45, "C3": 0.35, "C4": 0.34, "C5": 1.04, "C6": 1.05, "C7": -0.03, "C8": 0.33, "C9": -0.04, "C10": -0.06, "C11": 0.31, "C12": -0.05, "C13": -0.02, "C14": -0.01, "H1": 0.1, "H2": 0.1, "H3": 0.1, "H4": 0.09, "H5": 0.05, "H6": 0.05, "H7": 0.05, "H8": 0.06, "H9": 0.16, "H10": 0.14, "H11": 0.06, "H12": 0.11, "H13": 0.1, "H14": 0.09}, "mean_basin_volumes_Å3": {"Cd": 15.4, "C": 10.2, "N": 12.9, "H": 6.3, "Cl": 33.8}}, "structure": {"cell": {"a": 7.772, "b": 8.842, "c": 11.107, "alpha": 110.57, "beta": 91.05, "gamma": 108.95}, "sites": [["Cd", "1a", 0, 0, 0], ["C", "2i", 0.01, 0.2075, 0.3149], ["C", "2i", 0.0433, 0.3039, 0.8645], ["C", "2i", 0.0568, 0.6064, 0.1618], ["C", "2i", 0.0773, 0.708, 0.5937], ["C", "2i", 0.2231, 0.7877, 0.7898], ["C", "2i", 0.2338, 0.8125, 0.1052], ["C", "2i", 0.3019, 0.0668, 0.5174], ["C", "2i", 0.3591, 0.6266, 0.6073], ["C", "2i", 0.369, 0.14, 0.6499], ["C", "2i", 0.3919, 0.6319, 0.3838], ["C", "2i", 0.3928, 0.635, 0.1591], ["C", "2i", 0.3914, 0.1415, 0.4342], ["C", "2i", 0.4563, 0.7058, 0.5165], ["C", "2i", 0.4757, 0.71, 0.3002], ["N", "2i", 0.0686, 0.8248, 0.1003], ["N", "2i", 0.0818, 0.8412, 0.8068], ["N", "2i", 0.2243, 0.7048, 0.6621], ["N", "2i", 0.2324, 0.6818, 0.1413], ["H", "2i", 0.0189, 0.4938, 0.1868], ["H", "2i", 0.0519, 0.6538, 0.489], ["H", "2i", 0.1313, 0.1783, 0.3284], ["H", "2i", 0.1879, 0.3256, 0.8631], ["H", "2i", 0.1812, 0.9501, 0.4787], ["H", "2i", 0.2752, 0.5112, 0.3444], ["H", "2i", 0.2879, 0.4876, 0.5564], ["H", "2i", 0.3011, 0.0799, 0.7147], ["H", "2i", 0.3282, 0.8058, 0.8639], ["H", "2i", 0.3561, 0.8953, 0.0846], ["H", "2i", 0.3438, 0.0816, 0.3302], ["H", "2i", 0.3482, 0.4941, 0.1209], ["H", "2i", 0.4552, 0.648, 0.6897], ["H", "2i", 0.4906, 0.6837, 0.1003], ["Cl", "2i", 0.3513, 0.1978, 0.0726]], "relaxed_in": "r²SCAN+rVV10", "starting_structure": "a measured one from the Crystallography Open Database"}, "ground_state": {"method": "r²SCAN+rVV10", "program": "our DFT code", "energy_above_hull_meV_per_atom": 188, "magnetic_order": "none"}, "notes_on_the_results": {"notes": ["The basins leave out 3% of the cell, where the density is under 0.001 electrons per bohr³."]}, "run_times": {"this_property": ["Our DFT code, r²SCAN+rVV10 single point with Bader charges (67 atoms, 60 k-points): 44 s on 16 vCPUs (AMD EPYC)."]}}